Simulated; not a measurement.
{"formula": "C13H13Cl4N2OSb", "space_group": "P-1", "property": "electric field gradients and quadrupole couplings", "method": {"name": "r²SCAN+rVV10", "program": "dft", "known_error": "In our tests on 74 crystals, 83 quadrupole couplings of various elements lay typically 10% from the measured ones, and within 25% four times in five, though small ones can be far off."}, "notes": ["The gradients are for atoms at rest. Vzz is the tensor's principal value of largest size. A coupling is the size of eQVzz/h, for the isotope's tabulated quadrupole moment Q (Stone, IAEA, INDC(NDS)-0833, 2021). A site's number counts its element's sites in the structure's order.", "Spin–orbit coupling is left out, which can move the gradients at and beside Sb. In our tests it moved some heavy elements' by next to nothing, and Bi's in Bi₂Se₃ by over half.", "Our tests had no ²H, and no ¹⁴N in a molecule. Where water or a CH₃, NH₃ or NH₄ group turns, a measured coupling is an average, and can be far smaller.", "The remaining notes are on the crystal's structure and ground state.", "In a crystal of molecules, the gap in r²SCAN+rVV10 was typically 35 to 45% narrower than by G₀W₀ in our tests."], "caution": "Some of these results are doubtful; see the notes after them.", "structure": {"cell": {"a": 7.294, "b": 9.807, "c": 12.298, "alpha": 77.98, "beta": 72.33, "gamma": 74.4}, "sites": [["N", "2i", 0.0884, 0.1491, 0.1759], ["N", "2i", 0.1124, 0.1739, 0.9459], ["H", "2i", 0.014, 0.7594, 0.6748], ["H", "2i", 0.0066, 0.239, 0.1354], ["H", "2i", 0.0532, 0.2835, 0.7944], ["H", "2i", 0.1634, 0.0288, 0.4362], ["H", "2i", 0.1475, 0.5753, 0.0418], ["H", "2i", 0.1847, 0.4224, 0.9743], ["H", "2i", 0.2416, 0.5709, 0.8008], ["H", "2i", 0.2406, 0.0877, 0.6778], ["H", "2i", 0.3536, 0.8162, 0.3371], ["H", "2i", 0.3864, 0.5023, 0.9578], ["H", "2i", 0.4051, 0.8562, 0.7741], ["H", "2i", 0.467, 0.6994, 0.1598], ["H", "2i", 0.4862, 0.7158, 0.9521], ["Sb", "2i", 0.3127, 0.4254, 0.4389], ["C", "2i", 0.0746, 0.1464, 0.2867], ["C", "2i", 0.1275, 0.1833, 0.8349], ["C", "2i", 0.1715, 0.0273, 0.3472], ["C", "2i", 0.1926, 0.0382, 0.117], ["C", "2i", 0.2038, 0.0502, 0.9974], ["C", "2i", 0.2281, 0.5235, 0.9657], ["C", "2i", 0.2328, 0.0718, 0.7689], ["C", "2i", 0.2769, 0.9105, 0.2917], ["C", "2i", 0.2888, 0.9128, 0.175], ["C", "2i", 0.3118, 0.9311, 0.9396], ["C", "2i", 0.324, 0.9451, 0.8216], ["C", "2i", 0.395, 0.7951, 0.1135], ["C", "2i", 0.4052, 0.8043, 0.0001], ["O", "2i", 0.1814, 0.6194, 0.8688], ["Cl", "2i", 0.0312, 0.2964, 0.5364], ["Cl", "2i", 0.2863, 0.4215, 0.2454], ["Cl", "2i", 0.3697, 0.4427, 0.6642], ["Cl", "2i", 0.4524, 0.8025, 0.5563]], "relaxed_in": "r²SCAN+rVV10", "starting_structure": "a measured one from the Crystallography Open Database"}, "values": {"sites": {"N1": {"Vzz_1e21_V_per_m2": 2.6, "asymmetry": 0.19, "isotope": "14N", "quadrupole_coupling_size_MHz": 1.28, "highest_NQR_line_MHz": 1.02}, "N2": {"Vzz_1e21_V_per_m2": -9.61, "asymmetry": 0.25, "isotope": "14N", "quadrupole_coupling_size_MHz": 4.75, "highest_NQR_line_MHz": 3.85}, "H1": {"Vzz_1e21_V_per_m2": 2.76, "asymmetry": 0.08, "isotope": "2H", "quadrupole_coupling_size_MHz": 0.191, "highest_NQR_line_MHz": 0.147}, "H2": {"Vzz_1e21_V_per_m2": 2.22, "asymmetry": 0.15, "isotope": "2H", "quadrupole_coupling_size_MHz": 0.154, "highest_NQR_line_MHz": 0.121}, "H3": {"Vzz_1e21_V_per_m2": 2.74, "asymmetry": 0.07, "isotope": "2H", "quadrupole_coupling_size_MHz": 0.19, "highest_NQR_line_MHz": 0.145}, "H4": {"Vzz_1e21_V_per_m2": 2.86, "asymmetry": 0.05, "isotope": "2H", "quadrupole_coupling_size_MHz": 0.198, "highest_NQR_line_MHz": 0.151}, "H5": {"Vzz_1e21_V_per_m2": 2.79, "asymmetry": 0.07, "isotope": "2H", "quadrupole_coupling_size_MHz": 0.193, "highest_NQR_line_MHz": 0.148}, "H6": {"Vzz_1e21_V_per_m2": 2.65, "asymmetry": 0.09, "isotope": "2H", "quadrupole_coupling_size_MHz": 0.183, "highest_NQR_line_MHz": 0.141}, "H7": {"Vzz_1e21_V_per_m2": 3.73, "asymmetry": 0.16, "isotope": "2H", "quadrupole_coupling_size_MHz": 0.258, "highest_NQR_line_MHz": 0.204}, "H8": {"Vzz_1e21_V_per_m2": 2.82, "asymmetry": 0.05, "isotope": "2H", "quadrupole_coupling_size_MHz": 0.195, "highest_NQR_line_MHz": 0.148}, "H9": {"Vzz_1e21_V_per_m2": 2.73, "asymmetry": 0.03, "isotope": "2H", "quadrupole_coupling_size_MHz": 0.189, "highest_NQR_line_MHz": 0.143}, "H10": {"Vzz_1e21_V_per_m2": 2.72, "asymmetry": 0.08, "isotope": "2H", "quadrupole_coupling_size_MHz": 0.188, "highest_NQR_line_MHz": 0.144}, "H11": {"Vzz_1e21_V_per_m2": 2.77, "asymmetry": 0.04, "isotope": "2H", "quadrupole_coupling_size_MHz": 0.191, "highest_NQR_line_MHz": 0.146}, "H12": {"Vzz_1e21_V_per_m2": 2.81, "asymmetry": 0.07, "isotope": "2H", "quadrupole_coupling_size_MHz": 0.194, "highest_NQR_line_MHz": 0.149}, "H13": {"Vzz_1e21_V_per_m2": 2.82, "asymmetry": 0.06, "isotope": "2H", "quadrupole_coupling_size_MHz": 0.195, "highest_NQR_line_MHz": 0.149}, "Sb": {"Vzz_1e21_V_per_m2": -13.4, "asymmetry": 0.2, "isotope": "121Sb", "quadrupole_coupling_size_MHz": 176, "highest_NQR_line_MHz": 52.3}, "C1": {"Vzz_1e21_V_per_m2": -3.51, "asymmetry": 0.98}, "C2": {"Vzz_1e21_V_per_m2": 3.5, "asymmetry": 0.51}, "C3": {"Vzz_1e21_V_per_m2": 2.89, "asymmetry": 0.24}, "C4": {"Vzz_1e21_V_per_m2": -2.83, "asymmetry": 0.47}, "C5": {"Vzz_1e21_V_per_m2": 1.99, "asymmetry": 0.63}, "C6": {"Vzz_1e21_V_per_m2": 4.24, "asymmetry": 0.1}, "C7": {"Vzz_1e21_V_per_m2": 3.31, "asymmetry": 0.12}, "C8": {"Vzz_1e21_V_per_m2": 4.51, "asymmetry": 0.14}, "C9": {"Vzz_1e21_V_per_m2": 2.74, "asymmetry": 0.23}, "C10": {"Vzz_1e21_V_per_m2": 3.02, "asymmetry": 0.14}, "C11": {"Vzz_1e21_V_per_m2": 3.86, "asymmetry": 0.17}, "C12": {"Vzz_1e21_V_per_m2": 2.94, "asymmetry": 0.44}, "C13": {"Vzz_1e21_V_per_m2": 3.12, "asymmetry": 0.33}, "O": {"Vzz_1e21_V_per_m2": -17.2, "asymmetry": 0.83, "isotope": "17O", "quadrupole_coupling_size_MHz": 10.6, "highest_NQR_line_MHz": 2.89}, "Cl1": {"Vzz_1e21_V_per_m2": 12.1, "asymmetry": 0.31, "Vzz_axis": "towards a neighbouring Sb", "isotope": "35Cl", "quadrupole_coupling_size_MHz": 23.9, "highest_NQR_line_MHz": 12.2}, "Cl2": {"Vzz_1e21_V_per_m2": 16.6, "asymmetry": 0.04, "Vzz_axis": "towards a neighbouring Sb", "isotope": "35Cl", "quadrupole_coupling_size_MHz": 32.7, "highest_NQR_line_MHz": 16.4}, "Cl3": {"Vzz_1e21_V_per_m2": -6.08, "asymmetry": 0.46, "Vzz_axis": "at 62° to the line to its nearest atom, an H", "isotope": "35Cl", "quadrupole_coupling_size_MHz": 12.0, "highest_NQR_line_MHz": 6.21}, "Cl4": {"Vzz_1e21_V_per_m2": 18.8, "asymmetry": 0.03, "Vzz_axis": "towards a neighbouring Sb", "isotope": "35Cl", "quadrupole_coupling_size_MHz": 37.1, "highest_NQR_line_MHz": 18.5}}}, "ground_state": {"method": "r²SCAN+rVV10", "program": "dft", "energy_above_hull_meV_per_atom": 178, "magnetic_order": "none"}, "notes_on_the_results": {"notes": ["By Löwdin's projections, Cl1's p orbital along the axis of Vzz holds 1.67 electrons, and the two across it 1.91 each on average; Cl2's p orbital along the axis of Vzz holds 1.61 electrons, and the two across it 1.93 each on average; Cl4's p orbital along the axis of Vzz holds 1.58 electrons, and the two across it 1.94 each on average. These counts move charge from anions to cations, so they compare only between sites with like neighbours, and to about 0.03 electron. In our tests such counts followed large changes of a gradient, but not always those of about 10%.", "Where the asymmetry is near 1, Vzz's sign and axis say little.", "The remaining notes are on the crystal's structure and ground state.", "Its volume ends 6% smaller than in the measured structure from which it began. The calculation leaves out thermal and zero-point expansion."]}, "run_times": {"this_property": ["r²SCAN+rVV10 single point with electric field gradients (68 atoms, 56 k-points): 51 s on 16 vCPUs (Intel Xeon).", "r²SCAN+rVV10 single point (68 atoms, 56 k-points): 71 s on 16 vCPUs (Intel Xeon).", "Together these used 33 vCPU-minutes."]}}